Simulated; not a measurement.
{"formula": "Ca2MgMoO6", "space_group": "P2_1/c", "property": "lattice thermal conductivity", "of": {"temperature_K": 600}, "method": {"name": "the phonons' Boltzmann equation with three-phonon, four-phonon and isotope scattering, and wave-like tunnelling between branches, on forces from r²SCAN", "program": "The DFT code, phono3py 4.13 and FourPhonon 1.3, with our own scripts for the force constants", "known_error": "In our test of r²SCAN near 300 K on 7 crystals with such strongly damped phonons, it was typically a factor of 1.4 from the measured value, and mostly too low."}, "notes": ["The crystal is taken as perfectly ordered, and any mixing of its elements on one kind of site, as in a solid solution, would usually lower the conductivity, and greatly if their masses differ widely.", "The conductivity is a mean over directions, for the perfect lattice as it is at 0 K, whether or not that survives to this temperature.", "The force constants were fitted to the forces in 70 randomly displaced supercells, with Born charges found by perturbation theory with r²SCAN.", "The strongest bonds set the cubic forces' share, which says little of a loosely held atom.", "The carriers' medians are weighted by the heat that each mode carries, and that of the free path needn't be the product of the other two. These medians follow whichever modes still carry the heat, so more scattering can raise them.", "Branches are counted from the lowest at each wavevector.", "The phonons' mesh has 315 wavevectors, and a listed mode's share of the heat is that of all its equivalent wavevectors together. The modes nearest Γ also stand for the longer waves that the mesh misses, so their shares, and those of the lowest frequencies, depend on the mesh.", "Tunnelling between branches is in the conductivity, and is left out of the shares of the heat and of the medians.", "An element's sites are numbered in the order in which the structure lists them.", "Wavevectors q are in the reciprocal axes of the conventional cell.", "The remaining notes are on the crystal's structure and ground state.", "The gap in r²SCAN is typically 20 to 30% too narrow, by our tests."], "caution": "Some of these results are doubtful; see the notes after them.", "values": {"conductivity_W_per_m_K": 2.8, "conductivity_by_axis_W_per_m_K": {"a": 2.7, "b": 2.6, "c": 2.9}, "principal_conductivities_W_per_m_K": [2.6, 2.7, 3.0], "isotopically_pure_conductivity_W_per_m_K": 2.8, "conductivity_in_100_nm_grains_W_per_m_K": 2.4, "conductivity_by_axis_within_one_100_nm_grain_W_per_m_K": {"a": 2.4, "b": 2.3, "c": 2.5}, "frequency_below_which_heat_is_carried_in_100_nm_grains_cm-1": {"50%": 87, "90%": 314}, "percent_of_heat_by_the_lowest_three_branches_in_100_nm_grains": 69, "lattice_thermal_diffusivity_mm2_per_s": 0.83, "isochoric_heat_capacity_MJ_per_m3_K": 3.35, "heat_carriers": {"median_free_path_nm": 14, "median_speed_km_per_s": 3.8, "median_lifetime_ps": 3.1, "percent_of_heat_capacity_that_carries_half_the_heat": 0.43}, "frequency_below_which_heat_is_carried_cm-1": {"50%": 77, "90%": 273}, "percent_of_heat_by_frequency_cm-1": {"0 to 50": 20, "50 to 100": 50, "100 to 150": 12, "150 to 200": 5, "200 to 250": 3, "250 to 300": 2, "300 to 350": 2, "350 to 400": 2, "over 400": 5}, "percent_of_heat_by_branch": {"1": 23, "2": 26, "3": 25, "4": 3, "5": 3, "6": 1, "7 to 60": 20}, "modes_that_carry_the_most_heat": [{"branch": 3, "at": "q = (1/9, 0, 0)", "equivalent_wavevectors": 2, "frequency_cm-1": 66, "speed_km_per_s": 7.6, "lifetime_ps": 7.1, "percent_of_heat": 4.2}, {"branch": 3, "at": "q = (1/9, 0, −1/5)", "equivalent_wavevectors": 2, "frequency_cm-1": 60, "speed_km_per_s": 7.4, "lifetime_ps": 6.7, "percent_of_heat": 3.6}, {"branch": 3, "at": "q = (0, 1/7, 1/5)", "equivalent_wavevectors": 4, "frequency_cm-1": 95, "speed_km_per_s": 7.2, "lifetime_ps": 3.4, "percent_of_heat": 3.3}, {"branch": 3, "at": "q = (0, 1/7, 0)", "equivalent_wavevectors": 2, "frequency_cm-1": 63, "speed_km_per_s": 6.9, "lifetime_ps": 5.5, "percent_of_heat": 3.2}, {"branch": 2, "at": "q = (0, 1/7, 0)", "equivalent_wavevectors": 2, "frequency_cm-1": 42, "speed_km_per_s": 4.8, "lifetime_ps": 10, "percent_of_heat": 2.8}, {"branch": 3, "at": "q = (1/9, 1/7, 0)", "equivalent_wavevectors": 4, "frequency_cm-1": 90, "speed_km_per_s": 6.8, "lifetime_ps": 3.1, "percent_of_heat": 2.7}, {"branch": 3, "at": "q = (0, 0, 1/5)", "equivalent_wavevectors": 2, "frequency_cm-1": 68, "speed_km_per_s": 7.5, "lifetime_ps": 4.2, "percent_of_heat": 2.5}, {"branch": 2, "at": "q = (0, 0, 1/5)", "equivalent_wavevectors": 2, "frequency_cm-1": 40, "speed_km_per_s": 4.5, "lifetime_ps": 12, "percent_of_heat": 2.5}], "heat_capacity_weighted_anharmonic_linewidth_percent_of_frequency": 5.4, "cubic_forces_at_classical_thermal_displacements_percent_of_harmonic": 21, "four_phonon_percent_of_heat_carrying_phonons_scattering": 14, "tunnelling_percent_of_conductivity": 30}, "structure": {"cell": {"a": 5.39, "b": 5.551, "c": 9.378, "beta": 124.97}, "sites": [["Ca", "4e", 0.236, 0.0523, 0.7479], ["Mg", "2a", 0, 0, 0], ["Mo", "2d", 0.5, 0, 0.5], ["O", "4e", 0.1698, 0.195, 0.4563], ["O", "4e", 0.2592, 0.716, 0.4511], ["O", "4e", 0.348, 0.0272, 0.2595]], "relaxed_in": "r²SCAN", "starting_structure": "a calculated one from the Alexandria database"}, "ground_state": {"method": "r²SCAN", "program": "dft", "energy_above_hull_meV_per_atom": 0, "magnetic_order": "none"}, "notes_on_the_results": {"notes": ["The direction of the lowest principal value lies along b.", "The conductivity would be 13% higher without four-phonon scattering, and unchanged in the relaxation-time approximation.", "Our own correction for the longest sound waves, which phono3py's mesh samples poorly, gives 13% of the conductivity.", "The grains' walls are taken to scatter every phonon. The conductivity in grains includes 0.84 W/(m K) of tunnelling, which was calculated again with the walls' scattering added to the modes' widths. The values by axis within one grain include tunnelling.", "Tunnelling isn't calculated again for the mean values without four-phonon scattering and with one isotope of each element, but is held at 0.84 W/(m K).", "By the fitted force constants, the lowest optical mode at Γ is 107 cm⁻¹, moving the atoms mostly along a, with 46% of its kinetic energy on Mo, 30% on Ca and 22% on O (12% on O1); and the lowest mode of the waves that double the cell, at q = (0, 0, 1/2), is 84 cm⁻¹, moving the atoms mostly along a, with 37% of its kinetic energy on Mo, 30% on O (12% on O1 and 12% on O2) and 27% on Ca. A mode can be low because its atoms are heavy, so these shares needn't show which atom is held most loosely.", "At 600 K its phonons are strongly damped. Heat then also shifts their frequencies, which is left out, and can change the value by a third or more.", "A separate calculation of its harmonic spectrum, by frozen waves, found no imaginary mode at its own wavevectors."]}, "run_times": {"this_property": ["Drawing of randomly displaced supercells: 2 s on 4 vCPUs (AMD EPYC).", "r²SCAN single point, 68 runs: from 6 s (80 atoms, 4 k-points) to 21 s (100 atoms, 2×2×2 k-mesh) on 16 vCPUs (AMD EPYC), summing to 14 min.", "r²SCAN single point, 6 runs (60 atoms, 6 k-points): 15 to 23 s each on 4 vCPUs (AMD EPYC), summing to 1.9 min.", "r²SCAN DFPT permittivity and Born charges with their ground state (20 atoms, 36 k-points, further k-points of its own for the field's response): 18 s on 16 vCPUs (AMD EPYC).", "phono3py and FourPhonon, phonon Boltzmann transport with three-phonon scattering and randomly sampled four-phonon processes, after a fit of force constants to given forces (20 atoms, 315 three-phonon q-points): 5.3 min on 16 vCPUs (AMD EPYC).", "Together these used 5.4 vCPU-hours."]}}